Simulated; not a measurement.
{"film": "amorphous In–Ga–Zn oxide (In:Ga:Zn = 1:3:6)", "defect": "an oxygen vacancy", "method": "Plane-wave PAW DFT in VASP 6.6.1, with the potentials In_d, Ga_d_GW, Zn, O and H, at 450 eV, in a periodic amorphous cell of about 72 metal atoms, made self-consistent at the one k-point (¼, ¼, ¼). Each run begins with a rough one in PBEsol, which in a charged cell gives a BRMIX warning, as it starts from neutral atoms. Every run is a single point at a structure that r²SCAN relaxed in our DFT code, in a cell that a learned potential had quenched. A defect's structure is a minimum from a search about one site. It needn't be the lowest there, nor its charge the stable one. The cell has one defect for about 100 O, and a uniform background cancels any charge. Its O are matched to the perfect film's by the least movement, which also names any vacant site, and a distance from the defect is from the nearest of that site and its H. r²SCAN and LAK are meta-GGAs, and HSE06 is a screened hybrid. A shift is a core electron's binding energy, as XPS sees it, less its element's mean in the perfect cell. An initial-state shift has no hole, and is that of the depth of r²SCAN's 1s level, for the metals too. A shift with the hole comes from the cost in total energy of taking an electron from one atom's O 1s, In 3d, Ga 2p or Zn 2p shell and out of the cell, while the valence electrons relax, without spin, and the atoms and the other core electrons are held. That cost less the 1s level's depth is set against its mean over eight O, or two atoms of that metal, drawn at random from the perfect cell, and the difference is added to the initial-state shift. A defect's cell is aligned with the perfect one on the levels of the half of the atoms that lie furthest from the defect. The atoms described are any hydroxyl's O, the nearest metal to any H on metal and, where electrons are trapped, the nearby metal or pair of metals whose spheres gain most s electrons in r²SCAN. Beside an H, those must also match the metals that hold the electrons in our DFT code. If that leaves no O or no metal, the most changed one is added, which is that within 4 Å whose 1s level the defect moves most, up or down. In, Ga and Zn count as bonded to O within 2.65, 2.35 and 2.5 Å, and to H within 2.45, 2.2 and 2.25, and H to O within 1.3.", "film's_making": "The film is modelled by 8 cubic, periodic and stoichiometric cells of 154 atoms, with no surface and no hydrogen of their own. A learned potential cooled each from a melt, at 10 K/ps from 1,900 to 700 K, at no pressure. r²SCAN relaxed the cells to zero pressure, though a cube keeps a shear stress of about 1 GPa, and aged them: it put a vacancy (neutral, and +2) or a proton at each O, or a hydride beside each metal atom, relaxed, undid that and relaxed again, and kept any form that was over 0.04 eV lower with no O–O or metal–metal bond. A wider search can still find lower ones. A sputtered or ALD film isn't made so, and its structure may differ.", "known_errors": "An initial-state shift can have the wrong sign beside a defect: in our first 450 or so defects, r²SCAN's hole added 0.4 to 1.0 eV at a hydroxyl, and took 0.3 to 1.0 eV from a metal with trapped electrons, 0.2 ± 0.1 from a hydride's metal and 0.1 ± 0.2 from an O beside a vacancy. Beside a charged defect that was alone, with no free carriers, the shifts would be roughly 0.2 eV higher for each positive charge and lower for each negative one, which can be 100% of them, and that isn't added. The few drawn atoms leave the zero of the shifts with a hole unsure by about 0.04 eV, or 8% of a shift of 0.5 eV. In five defects' cells, a cutoff of 600 eV or four k-points moved r²SCAN's shifts by at most 0.01 eV, or 2% of their mean size. Between gases, such shifts were within about 5% of those of PySCF with all electrons, though each metal had only two or three gases. No larger cell was tried, and no second code has repeated a film.", "lab_check": "Against hydroxyls' measured O 1s shifts in eight crystalline hydroxides and oxyhydroxides, r²SCAN's were 14% (0.16 eV) off on average, mostly too small, which passes our bar of 25%. LAK's and HSE06's were 12% off. In amorphous InGaZnO₄, ZnGa₂O₄ and ZnAl₂O₄, seven separations of O 1s from a metal's line, less the same in that metal's own oxide, were 92% (0.23 eV) off in r²SCAN, which misses that bar, though the sources themselves scatter by 0.1 to 0.3 eV. The shifts of metal–metal bonds in GaSe and InSe had the right sign and were 33% too small, but are too few for a test. No shift at a vacancy or a hydride was checked.", "series": "XPS shifts: oxygen vacancies in amorphous In–Ga–Zn oxide (In:Ga:Zn = 1:3:6)", "cell": {"name": "cell 1, site 139", "atoms_with_no_defect": "In7 Ga21 Zn42 O84", "side_Å": 12.53, "film's_density_g/cm³": 5.44}, "charge": "+2", "metals_about_the_vacant_site_in_the_perfect_film": "InGaZn", "atoms_within_4_Å_of_the_defect_or_described_below,_by_their_numbers_in_this_cell,_xyz_in_Å": "the vacant site: 0.00 0.00 0.00; O 125: -1.79 0.61 -0.88; Ga 9: 2.00 1.06 0.00; O 87: 0.93 1.53 -1.44; Zn 51: -0.74 -2.33 0.01; In 2: -2.12 0.30 1.21; O 142: 1.68 1.05 1.80; Ga 16: -0.82 2.15 -1.37; O 145: 0.71 -2.36 1.14; O 121: -2.40 -1.81 0.88; O 95: 3.11 -0.32 -0.42; O 104: -1.11 -0.35 2.94; Zn 37: 0.07 1.24 2.91; O 81: -1.47 2.29 1.94; Zn 66: 0.38 -1.75 2.94; O 106: -0.16 -1.34 -3.37; O 132: -0.52 3.74 -0.46; Zn 61: -3.29 -0.05 -2.07; O 83: -1.63 -3.34 -1.34", "atoms": [{"line": "O 1s of atom 87", "is": "the most changed O within 4 Å", "neighbours_(and_how_many_O_each_metal_has)": "Ga at 1.86 Å (4 O), Ga at 1.86 Å (4 O), Zn at 2.06 Å (4 O)", "from_the_defect_Å": 2.3, "in_the_perfect_film": "Ga at 1.86 Å (4 O), Zn at 1.95 Å (4 O), In at 2.15 Å (5 O)", "moved_from_there_Å": 1.75, "initial-state_shift_in_r²SCAN_eV": 0.04, "of_which_the_change_from_the_perfect_film_eV": 0.71, "shift_with_the_hole_eV": {"r²SCAN": 0.14, "LAK": 0.17, "HSE06": 0.17}}, {"line": "Zn 2p of atom 51", "is": "the most changed metal within 4 Å", "neighbours": "O at 1.84, 1.91 and 1.95 Å; nearest metal Zn at 2.90 Å", "from_the_defect_Å": 2.45, "in_the_perfect_film": "O at 1.92, 1.98, 2.04 and 2.11 Å; nearest metal In at 2.94 Å", "moved_from_there_Å": 0.43, "initial-state_shift_in_r²SCAN_eV": 0.81, "of_which_the_change_from_the_perfect_film_eV": 0.72, "shift_with_the_hole_eV": {"r²SCAN": 0.71, "LAK": 0.67, "HSE06": 0.75}}], "other_atoms_within_4_Å": {"columns": "the atom (and its neighbours), its distance from the defect in Å, its initial-state shift in r²SCAN, and the change in that from the perfect film, in eV", "rows": ["O 125 (InGaZn) 2.08 0.15 0.66", "Ga 9 (4 O) 2.26 0.01 -0.28", "In 2 (5 O) 2.46 -0.26 -0.17", "O 142 (Ga2Zn, was Ga2Zn2) 2.68 0.15 -0.30", "Ga 16 (4 O) 2.68 -0.01 0.48", "O 145 (Zn3) 2.72 -0.13 0.56", "O 121 (InGaZn2) 3.13 0.02 0.02", "O 95 (Ga2Zn) 3.16 0.05 -0.02", "O 104 (InZn3) 3.16 0.07 0.12", "Zn 37 (5 O) 3.16 -0.19 -0.29", "O 81 (In2GaZn) 3.34 0.02 -0.03", "Zn 66 (4 O) 3.45 -0.05 0.03", "O 106 (InGaZn) 3.63 -0.08 0.17", "O 132 (Ga2Zn) 3.80 -0.19 0.04", "Zn 61 (4 O) 3.89 0.47 0.43", "O 83 (GaZn3) 3.95 0.56 0.19"]}, "initial-state_shifts_in_r²SCAN_of_the_cell's_83_O": {"mean_change_from_the_perfect_film_of_the_11_within_4_Å_eV": 0.19, "greatest_eV": {"here": 0.94, "at_the_same_sites_in_the_perfect_film": 0.93}, "number_over_+0.8_eV": {"here": 2, "at_the_same_sites_in_the_perfect_film": 2}}, "rough_addition_to_the_shifts_beside_the_defect_if_it_were_alone,_with_no_background_or_free_carriers,_as_a_point_charge_in_the_film's_calculated_static_permittivity_eV": 0.46, "mean_seconds_for_one_hole_on_16_vCPUs,_with_the_last_two_starting_from_r²SCAN's_orbitals": {"the start in PBEsol": 214, "r²SCAN": 253, "LAK": 297, "HSE06": 1936}, "run_times": ["r²SCAN ground state, with core levels and field gradients, in VASP, 2 runs (153 to 154 atoms): 414 to 478 s each on 16 vCPUs (Intel Xeon).", "single points with a core hole in r²SCAN, then LAK, then HSE06, in VASP, 2 runs (153 atoms): 2,495 to 2,908 s each on 16 vCPUs (Intel Xeon).", "LAK ground state, with core levels and field gradients, in VASP (153 atoms): 433 s on 16 vCPUs (AMD EPYC).", "HSE06 ground state, with core levels and field gradients, in VASP (153 atoms): 2,810 s on 16 vCPUs (AMD EPYC)."]}